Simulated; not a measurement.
{"step": "SiH4* → SiH3* + H*", "covered_by": "F*, 12 in the cell, or 9.7 a nm²", "face": "tetragonal MoSi₂(112)", "about": "Part of a network of reactions for the thermal atomic layer deposition of MoSi2 on itself. The slab was cut from the crystal at rev-vdW-DF2's lattice (a = 3.215, c = 7.867 Å), and is 8.3 Å thick, with its lowest 57% of atoms held and Si outermost. In rev-vdW-DF2 it had the lowest surface energy of 19 endings of 9 low-index faces that aren't polar, each in its smallest cell, at chemical potentials midway between those of the film's equilibria with its two neighbouring solids. In rev-vdW-DF2's tests of this slab with Cl, CO and an adatom, a finer k-mesh than the energies' moved an energy of adsorption by up to 0.02 eV (1.8%), a wider cell (where the site was the same) by 0.03 eV (2.3%), and more held layers by 0.09 eV (7.4%), where the percentages are of those energies' mean size. Its outer atoms shift off their symmetric places, in patterns that lie within 0.02 eV a cell of one another. The film is taken to be this form of the crystal, though it may grow in another, or be amorphous.", "method": "Plane-wave PAW DFT in our DFT code. rev-vdW-DF2 made the structures and vibrations, from starts that learned potentials proposed, and r²SCAN+rVV10, optB88-vdW and RPBE are single points on those structures. optB88-vdW is close kin to rev-vdW-DF2, so their agreement shows little. RPBE has no dispersion, so it binds large fragments too weakly, to the slab and to each other. A star marks what is adsorbed. Energies are electronic, with no zero-point energy unless they say so. PET-MAD ran with D3 dispersion. The slab is Mo24Si60, with its lowest 48 atoms held, in a cell of 1.24 nm² by 25 Å, with a dipole correction. Its k-mesh is 2×2 shifted for structures and 3×3 for energies, which are extrapolated from a Gaussian smearing of 0.2 eV. Each energy had a search for lower electronic states. rev-vdW-DF2's also tested for a magnet, and the other methods have spin only where it found one. In a bond or a structure the slab's atoms are marked (s) and the layer's (l), and z is from the slab's highest atom under the layer alone. Atoms count as bonded within 1.22 times the sum of their covalent radii plus 0.1 Å, and hollows of different stacking aren't told apart. Wavenumbers are with the slab held still, so by the reduced mass the stretch of a bond to one of its atoms is too low, by up to about half where that atom is much the lighter. The layer is held still too, so the stretch of a heavy atom's bond to one of its light atoms can be several times too low. The layer's copies are spectators, and whatever the equation names is added to them. Every structure has that same count, which stay whole on the slab but are arranged anew, and its energy is taken against the layer alone, as its own search arranged it, which needn't be the lowest way. What is added can squeeze the spectators into the rest of a small cell, which can cost more than on a wide face at this coverage. Only a metal atom that is added, bare or in a complex, may bond to spectators, and not if one of its ligands is their like. Any other bond to one counts as another species, and so as another step. Whether such a layer would form, or last at a process's temperature, isn't tested here. Each reactant and product is at its lowest found, in a cell of its own with the whole layer. But SiH4* was sought by landing the free molecule, so a lower form may lie behind a barrier. A path may pass through such a form, and the values still count from the given one.", "the_layer_alone_in_rev-vdW-DF2": {"copies_by_their_bonds": {"F to 1 Si": 8, "F to 1 Mo and 1 Si": 3, "F to 2 Si": 1}, "it_rebuilds_the_face": "It moves atoms of the slab by up to about 1.6 Å."}, "search": "The learned potential PET-MAD began 18 scans and 40 guesses with the bonds half made, tried tops in 112 further arrangements of the spectators, and refined the lowest. DFT tried 3 of its lowest paths, and a lower one may exist. Moves between sites, of the spectators too, are taken to be faster than the step.", "known_errors": ["Against 15 barriers of small molecules on Ru, Rh, Ir and NiAl, derived from measurements (three are those of functionals that match molecular beams, one of them RPBE), the mean absolute error was 0.41 eV (46% of the mean size) in rev-vdW-DF2, 0.50 (55%) in r²SCAN+rVV10, 0.35 (39%) in optB88-vdW and 0.16 (18%) in RPBE. On average rev-vdW-DF2 put the 7 from the gas 0.56 eV (77%) too low, the 5 splittings on the surface 0.29 eV (31%) too low and the 3 recombinations 0.28 eV (22%) too high. In rev-vdW-DF2, 29 differences between them of over 0.2 eV (0.87 on average) were 58% off, and 86% had the right sign. So rev-vdW-DF2 missed our pass mark (0.2 eV and 25%, with differences under 50% off and 85% right in sign). RPBE met it. Trends between faces are barely tested. No measured case had a halogen, a precursor or a large ligand, or was on Mo or a silicide.", "That check is of clean faces. Among spectators only two values were checked, water's binding among O on Ru and CO's barrier to burning among O on Rh (with 0.44 of a layer, against the measured 0.5), and the mean absolute error was 0.18 eV (20% of the mean size) in rev-vdW-DF2, 0.33 (37%) in r²SCAN+rVV10, 0.18 (21%) in optB88-vdW and 0.27 (30%) in RPBE. These are too few for a pass.", "A lower arrangement may exist. A fragment that is no step's reactant has seldom had such a start.", "Of 161 random states and tops on covered faces, a search twice as long from another seed found one lower by over 0.1 eV for 29 (18%), by 1.12 eV at most, and only a higher one for 25. It found one for 1 of the 2 that had none.", "In 14 random cases with no spin in the narrower cells, VASP's r²SCAN+rVV10 gave the saddles' heights over their two ends within 0.008 eV of this program's on average (1.0% of their mean size), and 0.04 eV at worst."], "outcome": "The top is a saddle that was converged on DFT's forces, with a negative curvature along its mode. DFT relaxations from its two sides gave the structures before and after it. Those could stop at 0.05 eV/Å, so either may be a shelf and no true minimum.", "top_above_the_reactants_eV": {"covered": {"rev-vdW-DF2": 1.09, "r²SCAN+rVV10": 1.06, "optB88-vdW": 1.07, "RPBE": 1.35, "range": "0.29 eV, 25% of their mean size (0.03 eV without RPBE)"}, "clean": {"rev-vdW-DF2": 0.46, "r²SCAN+rVV10": 0.39, "optB88-vdW": 0.55, "RPBE": 0.6}}, "top_above_the_free_molecule_eV": {"covered": {"rev-vdW-DF2": 0.77, "r²SCAN+rVV10": 0.74, "optB88-vdW": 0.67, "RPBE": 1.48, "range": "0.81 eV, 89% of their mean size (0.10 eV without RPBE)", "signs": "agree"}, "clean": {"rev-vdW-DF2": 0.23, "r²SCAN+rVV10": 0.16, "optB88-vdW": 0.28, "RPBE": 0.7}}, "top_above_the_products_eV": {"covered": {"rev-vdW-DF2": 1.1, "r²SCAN+rVV10": 1.19, "optB88-vdW": 0.94, "RPBE": 1.2, "range": "0.26 eV, 23% of their mean size (0.25 eV without RPBE)"}, "clean": {"rev-vdW-DF2": 1.54, "r²SCAN+rVV10": 1.64, "optB88-vdW": 1.62, "RPBE": 1.69}}, "reaction_energy_eV": {"covered": {"rev-vdW-DF2": -0.01, "r²SCAN+rVV10": -0.13, "optB88-vdW": 0.13, "RPBE": 0.15, "range": "0.28 eV, 267% of their mean size (0.26 eV without RPBE)", "signs": "differ"}, "clean": {"rev-vdW-DF2": -1.08, "r²SCAN+rVV10": -1.25, "optB88-vdW": -1.06, "RPBE": -1.09}}, "rise_of_the_top_from_the_clean_face_eV": {"rev-vdW-DF2": 0.54, "r²SCAN+rVV10": 0.58, "optB88-vdW": 0.4, "RPBE": 0.78, "range": "0.38 eV, 66% of their mean size (0.18 eV without RPBE)", "signs": "agree"}, "rates": {"about": "By transition-state theory, at kT/h over the highest in free energy of the top and the two sides, with no tunnelling, diffusion or count of equivalent paths. Where two fragments meet, a constant is per site, and is to be multiplied by both coverages. The adsorbate's atoms vibrate harmonically on a rigid slab, with imaginary modes and those under 50 cm⁻¹ raised to that, which understates the entropy of what is loosely bound. They leave out the layer's own vibrations and the entropy of its arrangements.", "°C": [200, 300, 400], "forward": {"rev-vdW-DF2_zero_point_change_to_the_top_eV": -0.04, "rev-vdW-DF2_prefactor_over_the_top_at_300_°C_per_s": "6.6e+11", "log10_rate_constant_per_s": {"rev-vdW-DF2": [0.7, 2.6, 4.0], "r²SCAN+rVV10": [1.0, 2.9, 4.2], "optB88-vdW": [0.8, 2.8, 4.1], "RPBE": [-2.1, 0.3, 2.0], "range": [3.1, 2.6, 2.2], "range_without_RPBE": [0.3, 0.3, 0.2]}}, "backward": {"rev-vdW-DF2_zero_point_change_to_the_top_eV": -0.05, "rev-vdW-DF2_prefactor_over_the_top_at_300_°C_per_s": "9.3e+13", "log10_rate_constant_per_s": {"rev-vdW-DF2": [2.7, 4.8, 6.2], "r²SCAN+rVV10": [1.8, 4.0, 5.5], "optB88-vdW": [4.4, 6.2, 7.4], "RPBE": [1.6, 3.9, 5.4], "range": [2.8, 2.3, 2.0], "range_without_RPBE": [2.6, 2.2, 1.9]}}, "from_the_gas": {"about": "Of an ideal gas that is trapped at every collision, and then either leaves or takes this step, on 15 sites a nm². It assumes a free way to where the path begins, which may be a ready hole in the layer, so the real chance may be orders of magnitude lower.", "collisions_per_site_and_s_at_10_Pa": [14000.0, 13000.0, 12000.0], "log10_chance_per_collision_if_the_way_in_is_free": {"rev-vdW-DF2": [-10.6, -9.0, -7.9], "r²SCAN+rVV10": [-10.3, -8.8, -7.7], "optB88-vdW": [-9.5, -8.2, -7.2], "RPBE": [-18.1, -15.2, -13.2], "range": [8.6, 7.0, 6.0], "range_without_RPBE": [1.1, 0.8, 0.7]}}}, "in_rev-vdW-DF2": {"apart": {"SiH4*": "no bond to the slab", "H*": "H to 1 Si", "SiH3*": "Si to 1 Mo and 2 Si; H to 1 Si"}, "along_the_path": {"before": {"eV_against_the_top_on_the_structures_mesh": -0.43, "parting_Si1–H3_Å": 1.55, "bonded": "no bond to the slab"}, "top": {"eV_against_the_top_on_the_structures_mesh": 0.0, "parting_Si1–H3_Å": 1.97, "bonded": "Si to 1 Si; H to 1 Si"}, "after": {"eV_against_the_top_on_the_structures_mesh": -0.71, "parting_Si1–H3_Å": 3.06, "bonded": "Si to 1 Si; H to 1 Mo and 1 Si"}}, "at_the_top": {"bonds_to_the_slab_Å": {"Si1–Si(s)": [2.48], "H3–Si(s)": [1.57]}, "own_bonds_Å": {"Si1–H2": 1.49, "Si1–H4": 1.49, "Si1–H5": 1.49}, "bader_charge_e": -0.22, "bader_charges_e": {"Si1": 2.23, "H2": -0.62, "H3": -0.61, "H4": -0.62, "H5": -0.59}, "work_function_eV": {"the_layer_alone": 6.27, "with_it": 5.81}, "wavenumbers_cm-1": "312i 64 70 215 252 442 570 606 806 876 924 1728 2156 2189 2194", "to_the_nearest_spectators_Å": ["H5–F(l) 2.42", "H3–F(l) 2.69", "H3–F(l) 3.11"], "structure_Å": "Si1 0.00 0.00 1.34; H2 -0.31 1.15 2.23; H3 -1.69 0.47 0.44; H4 -0.63 -1.27 1.80; H5 1.47 -0.12 1.13; Si(s) -0.89 0.57 -0.91; F(l) 3.62 0.97 1.01; F(l) -3.23 2.65 0.10; F(l) -3.84 -1.65 -0.33"}}, "notes": ["In RPBE the reactant lies above the free molecule at this structure, so barriers and rates from that state mean little there."], "notes_on_the_results": {"doubts": ["SiH4*, with the layer, moves an atom of the slab by about 1.59 Å, so it doesn't simply lie on the face as that was cut.", "H*, with the layer, moves an atom of the slab by about 1.58 Å, so it doesn't simply lie on the face as that was cut.", "SiH3*, with the layer, moves an atom of the slab by about 1.64 Å, so it doesn't simply lie on the face as that was cut.", "The top, with the layer, moves an atom of the slab by about 1.54 Å, so it doesn't simply lie on the face as that was cut."]}, "run_times": ["a search for a fragment's layers with the learned potential PET-MAD (113 atoms): 2,383 s on 16 vCPUs (AMD EPYC).", "anneals by molecular dynamics, and relaxations with a learned potential, and not DFT (96 atoms): 78 s on one shared H100.", "relaxations with a learned potential, and not DFT (96 atoms): 2 s on one shared H100.", "rev-vdW-DF2 relaxation of a slab in our DFT code, 5 runs (96 atoms): 76 to 176 s each on 16 vCPUs (AMD EPYC, Intel Xeon).", "rev-vdW-DF2 single point on a slab in our DFT code, with a search for lower electronic states, 3 runs (96 to 101 atoms): 21 to 249 s each on 16 vCPUs (AMD EPYC).", "a search for a fragment's poses with the learned potential PET-MAD (89 atoms): 135 s on 16 vCPUs (AMD EPYC).", "a search for a step's saddles with the learned potential PET-MAD, 2 runs (89 to 101 atoms): 824 to 2,106 s each on 16 vCPUs (AMD EPYC).", "a search for a fragment's poses among spectators with the learned potential PET-MAD (101 atoms): 847 s on 16 vCPUs (AMD EPYC).", "rev-vdW-DF2 search for a saddle and its ends in our DFT code, with the learned potential PET-MAD choosing the steps (101 atoms): 2,760 s on 16 vCPUs (Intel Xeon).", "r²SCAN+rVV10 single point on a slab in our DFT code, with a search for lower electronic states, 2 runs (96 to 101 atoms): 116 to 510 s each on 16 vCPUs (AMD EPYC, Intel Xeon).", "optB88-vdW single point on a slab in our DFT code, with a search for lower electronic states, 2 runs (96 to 101 atoms): 35 to 146 s each on 16 vCPUs (AMD EPYC, Intel Xeon).", "RPBE single point on a slab in our DFT code, with a search for lower electronic states, 2 runs (96 to 101 atoms): 26 to 32 s each on 16 vCPUs (AMD EPYC).", "rev-vdW-DF2 force constants of an adsorbate by finite differences in our DFT code (101 atoms): 669 s on 16 vCPUs (Intel Xeon)."]}